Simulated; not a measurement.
{"formula": "Sc2O3", "space_group": "Ia-3", "property": "a dopant's or impurity's charge states, levels and formation energy", "of": {"defect": "Ag on Sc's site", "site": ["Sc", "8a", 0, 0, 0]}, "series": ["Guests on Sc's site in Sc2O3 (Ia-3)", "Ag on Sc's site in different crystals"], "results": {"r²SCAN": {"method": {"name": "r²SCAN supercell at one k-point, searched from several starting structures in PBEsol, corrected for its size, and set against HSE06's band edges, with the energies of the states that are stable or nearly so from a larger supercell of 160 atoms", "program": "VASP 6.6.1 for the supercells and the alignment of the band edges, and our DFT code for the host's permittivities, gap in HSE06 and competing phases, with our own scripts for the search, the relaxations and the size correction", "known_error": "As it's run here, against 33 measured levels of 4d and 5d metals on a site (21 in Si or Ge), this method was 0.18 eV off on average, or 14% of the gap (35% at worst), and mostly too high, where guessing mid-gap is 26% off. Any that it didn't find in the gap (5) count as at its edge. That passed our mark. The tests of the method as it's run here weren't blind: the calculation, and our rules for which values count, were refined after results on those cases had been seen, though nothing was fitted to them. Formation energies were checked only for 8 interstitial 3d metals in Si, and were 0.43 eV (16%) from measured ones on average, and mostly too low.", "formation_energies": "They are VASP's, all lowered by 0.05 eV, which is our DFT code's difference from it on single points at a charge of −2, each with its own elements. That is because VASP's PAW files here are lighter."}, "values": {"host_band_gap_in_HSE06_eV": 5.69, "stable_charges": [2, 1, 0, -1, -2], "transition_levels": [{"charges": "+2/+1", "above_valence_band_eV": 0.91, "below_conduction_band_eV": 4.78}, {"charges": "+1/0", "above_valence_band_eV": 1.31, "below_conduction_band_eV": 4.38}, {"charges": "0/-1", "above_valence_band_eV": 2.12, "below_conduction_band_eV": 3.58}, {"charges": "-1/-2", "above_valence_band_eV": 2.8, "below_conduction_band_eV": 2.9}], "formation_energy_with_fermi_level_at_valence_band_top_eV": {"+2": 0.04, "+1": 0.94, "0": 2.26, "-1": 4.37, "-2": 7.17}, "formation_energy_with_fermi_level_in_mid_gap_eV": 1.48, "growth_for_these_energies": {"favours_the_defect": "most", "chemical_potentials_from_elements_at_0_K_eV": {"Ag": 0.0, "Sc": -8.01}, "in_equilibrium_with": ["elemental Ag", "O₂ gas at 1000 K and 1 bar"]}, "unpaired_electrons": {"+2": 0, "+1": 1, "0": null, "-1": 1, "-2": 0}, "capture_of_a_carrier": {"charge_before": -1, "captures": "electron", "zero_phonon_line_eV": 2.9, "relaxation_energy_eV": 1.05, "mean_phonon_energy_meV": 60, "huang_rhys_factor": null, "classical_barrier_to_nonradiative_capture_eV": 0.81, "emission_peak_if_radiative_eV": 1.84, "emission_width_at_300_K_eV": 0.65}}, "bader_charges": {"method": "Bader's partition of r²SCAN's density in our DFT code, on VASP's structures and spins, in units of e. They are usually much smaller than formal charges.", "by_the_cell's_charge": {"+2": {"guest": 1.55, "atom_that_it_replaces": 2.1, "nearest_neighbours": [{"element": "O", "count": 6, "mean_charge": -1.13, "in_the_perfect_crystal": -1.4}]}, "+1": {"guest": 1.38, "atom_that_it_replaces": 2.1, "nearest_neighbours": [{"element": "O", "count": 6, "mean_charge": -1.19, "in_the_perfect_crystal": -1.4}]}, "0": {"guest": 1.21, "atom_that_it_replaces": 2.1, "nearest_neighbours": [{"element": "O", "count": 6, "mean_charge": -1.26, "in_the_perfect_crystal": -1.4}]}, "−1": {"guest": 0.98, "atom_that_it_replaces": 2.1, "nearest_neighbours": [{"element": "O", "count": 6, "mean_charge": -1.31, "in_the_perfect_crystal": -1.4}]}, "−2": {"guest": 0.61, "atom_that_it_replaces": 2.1, "nearest_neighbours": [{"element": "O", "count": 6, "mean_charge": -1.35, "in_the_perfect_crystal": -1.4}]}}}, "second_code": {"method": "Our DFT code repeated the stable states in r²SCAN as single points on VASP's structures and spins, with its own PAW files and its own energies of the elements. It then searched each for a lower electronic state, with the spin free and the atoms held. The structures, the band edges, any change in a larger supercell and any hydrogen-like estimate are taken from the first calculation, so those aren't checked.", "levels_above_valence_band": {"(+2/+1)": {"VASP_eV": 0.91, "dft_eV": 0.92, "difference_as_percent_of_the_gap": 0.2}, "(+1/0)": {"VASP_eV": 1.31, "dft_eV": 1.31, "difference_as_percent_of_the_gap": 0.0}, "(0/−1)": {"VASP_eV": 2.12, "dft_eV": 2.09, "difference_as_percent_of_the_gap": -0.5}, "(−1/−2)": {"VASP_eV": 2.8, "dft_eV": 2.75, "difference_as_percent_of_the_gap": -0.8}}, "formation_energy_from_the_elements_in_mid_gap": {"VASP_eV": 9.54, "dft_eV": 9.48, "difference_as_percent": -0.5}, "search_by_charge": {"+2": "It found no state more than 0.05 eV lower.", "+1": "It found no state more than 0.05 eV lower.", "0": "It found no state more than 0.05 eV lower.", "−1": "It found no state more than 0.05 eV lower.", "−2": "It found no state more than 0.05 eV lower."}}, "g0w0": {"method": "Our DFT code ran G₀W₀ from r²SCAN, without spin–orbit coupling, on the host's own cell, with a k-mesh of 2×2×2, and on the defect's closed shells, with the supercell's 80 sites and one k-point. A closed shell's quasiparticle gives the level with the atoms held, and our own code corrects that for the cell's size, taking its charge as a point. VASP's energy of the relaxation that follows is added where an electron leaves, and subtracted where one arrives. A level that takes several electrons at once is the mean of its steps. These levels weren't converged in the cell's size or checked against measurements, and a d or f level can depend strongly on the functional from which G₀W₀ starts.", "host's_gap_eV": 6.34, "levels": {"(+2/+1)": {"r²SCAN's_level_as_percent_of_HSE06's_gap": 16, "no_value_in_G₀W₀": "A run gave no result."}, "(−1/−2)": {"r²SCAN's_level_as_percent_of_HSE06's_gap": 49, "G₀W₀'s_level_above_its_valence_band_eV": 2.81, "as_percent_of_its_gap": 44, "steps": [{"from_charge": -2, "to_charge": -1, "G₀W₀'s_level_with_the_atoms_held_eV": 1.58, "r²SCAN's_relaxation_energy_eV": 1.22, "change_in_a_larger_supercell_eV": 0.01}]}}}}, "HSE06": {"method": {"name": "HSE06 supercell at one k-point, with the atoms relaxed from where r²SCAN left them after a search in PBEsol, and also from where the other hybrid did, and corrected for its size, with r²SCAN's changes of energy in a larger supercell of 160 atoms", "program": "Our DFT code, after the semilocal runs in VASP 6.6.1, with our own scripts for the search, the relaxations and the size correction", "known_error": "As it's run here, against 33 measured levels of 4d and 5d metals on a site (21 in Si or Ge), this method was 0.12 eV off on average, or 10% of the gap (32% at worst), and mostly too high, where guessing mid-gap is 26% off. Any that it didn't find in the gap (6) count as at its edge. That passed our mark. The tests of the method as it's run here weren't blind: the calculation, and our rules for which values count, were refined after results on those cases had been seen, though nothing was fitted to them."}, "values": {"host_band_gap_eV": 5.71, "stable_charges": [2, 1, 0, -1, -2], "transition_levels": [{"charges": "+2/+1", "above_valence_band_eV": 0.73, "below_conduction_band_eV": 4.98}, {"charges": "+1/0", "above_valence_band_eV": 1.13, "below_conduction_band_eV": 4.59}, {"charges": "0/-1", "above_valence_band_eV": 1.88, "below_conduction_band_eV": 3.83}, {"charges": "-1/-2", "above_valence_band_eV": 2.62, "below_conduction_band_eV": 3.09}], "capture_of_a_carrier": {"charge_before": -1, "captures": "electron", "zero_phonon_line_eV": 3.09, "relaxation_energy_eV": 1.26, "mean_phonon_energy_meV": 63, "huang_rhys_factor": 20.1, "classical_barrier_to_nonradiative_capture_eV": 0.66, "emission_peak_if_radiative_eV": 1.83, "emission_width_at_300_K_eV": 0.72}}}, "DD-RSH-CAM": {"method": {"name": "DD-RSH-CAM supercell at one k-point, with the atoms relaxed from where r²SCAN left them after a search in PBEsol, and also from where the other hybrid did, and corrected for its size, with r²SCAN's changes of energy in a larger supercell of 160 atoms", "program": "Our DFT code, after the semilocal runs in VASP 6.6.1, with our own scripts for the search, the relaxations and the size correction", "known_error": "As it's run here, against 31 measured levels of 4d and 5d metals on a site (21 in Si or Ge), this method was 0.17 eV off on average, or 13% of the gap (32% at worst), and mostly too high, where guessing mid-gap is 25% off. Any that it didn't find in the gap (6) count as at its edge. That passed our mark. It gave no value for 2 more. The tests of the method as it's run here weren't blind: the calculation, and our rules for which values count, were refined after results on those cases had been seen, though nothing was fitted to them."}, "values": {"host_band_gap_eV": 7.28, "stable_charges": [2, 1, 0, -1, -2], "transition_levels": [{"charges": "+2/+1", "above_valence_band_eV": 1.52, "below_conduction_band_eV": 5.76}, {"charges": "+1/0", "above_valence_band_eV": 1.53, "below_conduction_band_eV": 5.75}, {"charges": "0/-1", "above_valence_band_eV": 2.54, "below_conduction_band_eV": 4.74}, {"charges": "-1/-2", "above_valence_band_eV": 3.38, "below_conduction_band_eV": 3.89}], "capture_of_a_carrier": {"charge_before": -1, "captures": "electron", "zero_phonon_line_eV": 3.89, "relaxation_energy_eV": 1.36, "mean_phonon_energy_meV": 64, "huang_rhys_factor": 21.1, "classical_barrier_to_nonradiative_capture_eV": 1.18, "emission_peak_if_radiative_eV": 2.53, "emission_width_at_300_K_eV": 0.76}}}}, "agreement": "The functionals r²SCAN, HSE06 and DD-RSH-CAM agree that this defect can turn positive (a donor level) or negative (an acceptor level), and that it is stable at a charge of +2, +1, 0, −1 and −2. A level counts here however deep it is, and needn't dope the crystal. Of the levels that can be compared, (+2/+1) differs most: r²SCAN, HSE06 and DD-RSH-CAM put it 16%, 13% and 21% of the way up their gaps, and differ by 8% of the gap. These results aren't independent: the hybrids start from r²SCAN's structures and spins, or from each other's, and try no other charge, and r²SCAN takes HSE06's band edges. At a charge of +2 the two hybrids ended in different structures. Each tried the other's only where its notes say so, and no value of r²SCAN's comes from either.", "formation_energy_from_the_elements_in_mid_gap": {"about": "The guest comes from its element at 0 K, and any atom that it replaces returns to its own, so no compound limits their chemical potentials. The Fermi level is in the middle of HSE06's gap, and each method has its own lowest charge there. The elements have r²SCAN's structures and magnetic orders in each method, but for weak moments and moves worth under 0.05 eV, and any change that r²SCAN found in a larger supercell is added in each. Unless it's noted otherwise, the r²SCAN and rev-vdW-DF2 values are VASP's, shifted by our DFT code's difference from it on single points in r²SCAN. The HSE06 value comes from the same code and supercells as its levels, with no dispersion forces. The rev-vdW-DF2 value comes from single points in VASP on r²SCAN's structures and spins, at each charge within 0.5 eV of the lowest in r²SCAN. HSE06's and rev-vdW-DF2's formation energies haven't been checked against measurements. HSE06's value rests on elemental Sc, and a hybrid is poorly suited to a metal with partly filled d bands.", "r²SCAN": {"program": "VASP, shifted towards our DFT code", "charge": -2, "energy_eV": 9.48}, "HSE06": {"program": "our DFT code", "charge": -2, "energy_eV": 9.68, "by_charge_with_fermi_level_at_valence_band_top_eV": {"+2": 9.03, "+1": 9.76, "0": 10.89, "−1": 12.77, "−2": 15.4}}, "rev-vdW-DF2": {"program": "VASP, shifted towards our DFT code", "charge": -2, "energy_eV": 8.95}, "agreement": {"on_the_sign": "they agree", "spread_eV": 0.73, "spread_as_percent_of_the_mean_size": 8}}, "explaining_quantities": {"about": "These are for the first supercell, and the charges that came out stable, except those whose energy is only an estimate. Each functional relaxes from the last one's structure, and stops once it's predicted to gain under 8 meV more (16 in r²SCAN, after its first step), so distances may be a few hundredths of an Å off its own minimum, or still the last one's. One k-point can split bonds that should be equal, by as much as 6% for a soft centre in a narrow gap, and so a splitting of that size doesn't show a real distortion. A guest's move off its site may be false too. Orbitals are Kohn–Sham ones at the supercell's one k-point, which misses the band edges, and count from that functional's own valence-band top with no correction for the cell's charge, so they aren't transition levels. The nearest atoms needn't all be bonded.", "host_band_edges_on_r²SCAN's_structure_with_the_mean_potentials_aligned": {"r²SCAN": {"valence_band_top_eV": 0.0, "conduction_band_bottom_eV": 4.45}, "HSE06": {"valence_band_top_eV": -0.68, "conduction_band_bottom_eV": 5.02}}, "host_static_permittivity_in_r²SCAN_principal_values": [15.6, 15.6, 15.6], "r²SCAN": {"moments_and_shares": "within VASP's atomic spheres", "nearest_atoms_of_the_replaced_atom_Å": {"O": [2.12, 2.12, 2.12, 2.12, 2.12, 2.12]}, "by_charge": {"+2": {"nearest_atoms_Å": {"O": [2.02, 2.03, 2.03, 2.03, 2.03, 2.04]}, "guest_off_its_site_Å": 0.02, "largest_move_of_a_host_atom_Å": 0.1, "the_cell's_moment_μB": 0, "highest_filled_orbital": {"eV": -0.15, "percent_on_the_guest": 0}, "lowest_empty_orbital": {"eV": 0.82, "percent_on_the_guest": 35}}, "+1": {"no_atom_moved_in_this_functional": true, "nearest_atoms_Å": {"O": [2.05, 2.05, 2.05, 2.05, 2.23, 2.23]}, "guest_off_its_site_Å": 0.0, "largest_move_of_a_host_atom_Å": 0.12, "the_cell's_moment_μB": 1, "moment_on_the_guest_μB": 0.29, "highest_filled_orbital": {"eV": 0.25, "percent_on_the_guest": 30}, "lowest_empty_orbital": {"eV": 1.03, "percent_on_the_guest": 38}}, "0": {"is_settled": false, "no_atom_moved_in_this_functional": true, "nearest_atoms_Å": {"O": [2.18, 2.19, 2.19, 2.19, 2.19, 2.19]}, "guest_off_its_site_Å": 0.0, "largest_move_of_a_host_atom_Å": 0.08, "the_cell's_moment_μB": 2, "moment_on_the_guest_μB": 0.72, "highest_filled_orbital": {"eV": 0.48, "percent_on_the_guest": 34}, "lowest_empty_orbital": {"eV": 1.58, "percent_on_the_guest": 43}}, "-1": {"no_atom_moved_in_this_functional": true, "nearest_atoms_Å": {"O": [2.2, 2.2, 2.21, 2.21, 2.44, 2.44]}, "guest_off_its_site_Å": 0.0, "largest_move_of_a_host_atom_Å": 0.33, "the_cell's_moment_μB": 1, "moment_on_the_guest_μB": 0.46, "highest_filled_orbital": {"eV": 1.1, "percent_on_the_guest": 46}, "lowest_empty_orbital": {"eV": 1.92, "percent_on_the_guest": 52}}, "-2": {"no_atom_moved_in_this_functional": true, "nearest_atoms_Å": {"O": [2.27, 2.28, 2.28, 2.57, 2.57, 2.58]}, "guest_off_its_site_Å": 0.44, "largest_move_of_a_host_atom_Å": 0.34, "the_cell's_moment_μB": 0, "highest_filled_orbital": {"eV": 1.46, "percent_on_the_guest": 61}, "lowest_empty_orbital": {"eV": 4.71, "percent_on_the_guest": 0}}}}, "HSE06": {"moments_and_shares": "Hirshfeld's and Voronoi's, in our DFT code", "nearest_atoms_of_the_replaced_atom_Å": {"O": [2.12, 2.12, 2.12, 2.12, 2.12, 2.12]}, "by_charge": {"+2": {"nearest_atoms_Å": {"O": [2.0, 2.0, 2.0, 2.01, 2.01, 2.01]}, "guest_off_its_site_Å": 0.01, "largest_move_of_a_host_atom_Å": 0.12, "the_cell's_moment_μB": 0, "highest_filled_orbital": {"eV": -0.16, "percent_on_the_guest": 0}, "lowest_empty_orbital": {"eV": 2.05, "percent_on_the_guest": 31}}, "+1": {"nearest_atoms_Å": {"O": [2.03, 2.03, 2.03, 2.03, 2.22, 2.22]}, "guest_off_its_site_Å": 0.0, "largest_move_of_a_host_atom_Å": 0.11, "the_cell's_moment_μB": 1, "moment_on_the_guest_μB": 0.3, "highest_filled_orbital": {"eV": 0.26, "percent_on_the_guest": 22}, "lowest_empty_orbital": {"eV": 2.22, "percent_on_the_guest": 30}}, "0": {"nearest_atoms_Å": {"O": [2.18, 2.18, 2.18, 2.18, 2.18, 2.18]}, "guest_off_its_site_Å": 0.0, "largest_move_of_a_host_atom_Å": 0.07, "the_cell's_moment_μB": 2, "moment_on_the_guest_μB": 0.77, "highest_filled_orbital": {"eV": 0.39, "percent_on_the_guest": 24}, "lowest_empty_orbital": {"eV": 2.71, "percent_on_the_guest": 39}}, "-1": {"nearest_atoms_Å": {"O": [2.2, 2.2, 2.2, 2.2, 2.44, 2.44]}, "guest_off_its_site_Å": 0.0, "largest_move_of_a_host_atom_Å": 0.33, "the_cell's_moment_μB": 1, "moment_on_the_guest_μB": 0.5, "highest_filled_orbital": {"eV": 0.97, "percent_on_the_guest": 32}, "lowest_empty_orbital": {"eV": 3.15, "percent_on_the_guest": 49}}, "-2": {"nearest_atoms_Å": {"O": [2.3, 2.3, 2.3, 2.57, 2.57, 2.58]}, "guest_off_its_site_Å": 0.41, "largest_move_of_a_host_atom_Å": 0.34, "the_cell's_moment_μB": 0, "highest_filled_orbital": {"eV": 1.25, "percent_on_the_guest": 47}, "lowest_empty_orbital": {"eV": 5.97, "percent_on_the_guest": 0}}}}, "DD-RSH-CAM": {"moments_and_shares": "Hirshfeld's and Voronoi's, in our DFT code", "nearest_atoms_of_the_replaced_atom_Å": {"O": [2.12, 2.12, 2.12, 2.12, 2.12, 2.12]}, "by_charge": {"+2": {"nearest_atoms_Å": {"O": [2.0, 2.0, 2.0, 2.0, 2.41, 2.41]}, "guest_off_its_site_Å": 0.0, "largest_move_of_a_host_atom_Å": 0.31, "the_cell's_moment_μB": 0, "highest_filled_orbital": {"eV": -0.16, "percent_on_the_guest": 0}, "lowest_empty_orbital": {"eV": 3.59, "percent_on_the_guest": 8}}, "+1": {"nearest_atoms_Å": {"O": [2.01, 2.01, 2.01, 2.01, 2.23, 2.23]}, "guest_off_its_site_Å": 0.0, "largest_move_of_a_host_atom_Å": 0.12, "the_cell's_moment_μB": 1, "moment_on_the_guest_μB": 0.27, "highest_filled_orbital": {"eV": 0.25, "percent_on_the_guest": 3}, "lowest_empty_orbital": {"eV": 3.44, "percent_on_the_guest": 29}}, "0": {"nearest_atoms_Å": {"O": [2.17, 2.17, 2.17, 2.17, 2.17, 2.17]}, "guest_off_its_site_Å": 0.0, "largest_move_of_a_host_atom_Å": 0.06, "the_cell's_moment_μB": 2, "moment_on_the_guest_μB": 0.79, "highest_filled_orbital": {"eV": 0.14, "percent_on_the_guest": 17}, "lowest_empty_orbital": {"eV": 4.16, "percent_on_the_guest": 40}}, "-1": {"nearest_atoms_Å": {"O": [2.19, 2.19, 2.2, 2.2, 2.43, 2.44]}, "guest_off_its_site_Å": 0.0, "largest_move_of_a_host_atom_Å": 0.33, "the_cell's_moment_μB": 1, "moment_on_the_guest_μB": 0.55, "highest_filled_orbital": {"eV": 0.94, "percent_on_the_guest": 25}, "lowest_empty_orbital": {"eV": 4.75, "percent_on_the_guest": 54}}, "-2": {"nearest_atoms_Å": {"O": [2.33, 2.33, 2.33, 2.52, 2.52, 2.52]}, "guest_off_its_site_Å": 0.27, "largest_move_of_a_host_atom_Å": 0.33, "the_cell's_moment_μB": 0, "highest_filled_orbital": {"eV": 1.36, "percent_on_the_guest": 42}, "lowest_empty_orbital": {"eV": 7.55, "percent_on_the_guest": 0}}}}}, "structure": {"host": {"relaxed_in": "r²SCAN", "relaxed_by": "our DFT code", "cell": {"a": 9.834}, "sites": [["Sc", "8a", 0, 0, 0], ["Sc", "24d", 0.2859, 0, 0.25], ["O", "48e", 0.0955, 0.1415, 0.6312]], "starting_structure": "a measured one from the Crystallography Open Database"}, "defect_in_r²SCAN": {"supercell_vectors_Å": [[0.0, 0.0, -9.834], [0.0, 9.834, 0.0], [9.834, 0.0, 0.0]], "the_16_nearest_atoms_from_the_guest_by_charge_Å": {"+2": [["O", -0.89, 1.32, 1.25], ["O", 1.32, 1.24, -0.9], ["O", 1.25, -0.9, 1.32], ["O", -1.26, 0.87, -1.34], ["O", -1.33, -1.27, 0.87], ["O", 0.87, -1.34, -1.27], ["Sc", -2.12, -0.02, 2.48], ["Sc", -2.5, 2.11, 0.0], ["Sc", -0.02, 2.48, -2.13], ["Sc", 2.48, -2.13, -0.02], ["Sc", 0.0, -2.51, 2.11], ["Sc", 2.11, 0.0, -2.5], ["Sc", 0.04, 2.47, 2.81], ["Sc", 2.47, 2.81, 0.03], ["Sc", 2.82, 0.03, 2.47], ["Sc", -2.83, -0.06, -2.49]], "+1": [["O", 0.91, -1.33, -1.27], ["O", -0.91, 1.33, 1.27], ["O", -1.24, 0.92, -1.35], ["O", 1.24, -0.92, 1.35], ["O", -1.47, -1.35, 1.01], ["O", 1.47, 1.35, -1.01], ["Sc", 2.47, -2.11, 0.0], ["Sc", -2.48, 2.11, 0.01], ["Sc", 0.03, 2.49, -2.12], ["Sc", -0.03, -2.49, 2.12], ["Sc", 2.13, 0.03, -2.49], ["Sc", -2.13, -0.03, 2.49], ["Sc", -0.03, -2.47, -2.82], ["Sc", 2.82, 0.03, 2.47], ["Sc", -2.82, -0.03, -2.47], ["Sc", 0.03, 2.47, 2.82]], "0, not settled": [["O", 0.99, -1.43, -1.31], ["O", -0.99, 1.43, 1.32], ["O", -1.32, 1.0, -1.44], ["O", 1.32, -1.0, 1.44], ["O", 1.44, 1.32, -1.0], ["O", -1.44, -1.32, 1.0], ["Sc", 2.11, -0.01, -2.47], ["Sc", -2.11, 0.01, 2.47], ["Sc", -2.47, 2.11, 0.0], ["Sc", 2.47, -2.11, 0.0], ["Sc", 0.0, 2.47, -2.11], ["Sc", 0.0, -2.47, 2.12], ["Sc", 2.82, 0.01, 2.46], ["Sc", -2.82, -0.01, -2.46], ["Sc", 2.46, 2.82, 0.01], ["Sc", 0.01, 2.46, 2.82]], "-1": [["O", 1.43, 1.33, -1.01], ["O", -1.43, -1.33, 1.01], ["O", -1.02, 1.46, 1.3], ["O", 1.02, -1.47, -1.3], ["O", 1.43, -1.15, 1.61], ["O", -1.43, 1.15, -1.61], ["Sc", 2.1, -0.01, -2.45], ["Sc", -2.11, 0.01, 2.45], ["Sc", -2.47, 2.11, -0.05], ["Sc", 2.47, -2.12, 0.05], ["Sc", -0.01, 2.47, -2.13], ["Sc", 0.01, -2.47, 2.13], ["Sc", 0.0, 2.45, 2.8], ["Sc", 2.45, 2.8, 0.0], ["Sc", 0.0, -2.46, -2.81], ["Sc", -2.45, -2.81, 0.0]], "-2": [["O", 1.16, -1.42, 1.35], ["O", 1.35, 1.17, -1.42], ["O", -1.42, 1.36, 1.16], ["O", 0.84, -1.8, -1.63], ["O", -1.81, -1.63, 0.84], ["O", -1.63, 0.85, -1.8], ["Sc", 2.18, -2.38, -0.24], ["Sc", -2.38, -0.23, 2.18], ["Sc", -0.24, 2.19, -2.38], ["Sc", -0.3, -2.71, 1.86], ["Sc", 1.86, -0.29, -2.71], ["Sc", -2.72, 1.87, -0.3], ["Sc", 2.57, -0.27, 2.2], ["Sc", 2.2, 2.57, -0.28], ["Sc", -0.28, 2.21, 2.57], ["O", 3.24, 1.04, 0.68]]}}}, "notes": {"on all the methods": ["Charges from +2 to −4 were calculated, in a supercell of 80 atoms whose images lie 9.8 Å apart. There, at one mean-value k-point, away from Γ, VASP relaxed 95 defect structures with PBEsol, and then, with r²SCAN, the best at each charge that the defect held. A relaxation stops, often at its first step in the second functional, once it is predicted to gain under 4 meV more in the first or 8 meV in the second (16 after its first step), and that gain is counted. One that runs out of steps may have up to 50 meV left. The size correction (after Kumagai and Oba) uses a static permittivity of 15.6. Of the structures in PBEsol, 20 began from random distortions on the reported site, at charges of +2, +1, 0, −1 and −2. Where PBEsol left other forms near the best there, the lowest few were relaxed in r²SCAN too. Last, four in PBEsol began from the best structure of a nearby charge. That stage found no clearly lower state that is counted. Since the first supercell's size can decide between close structures, one more of them, at a charge of −2, was relaxed in r²SCAN in a larger one too. No clearly lower state came of that. Each of two sites of Sc had its own search through the charges. The numbers here are for the site Sc1, on which the defect costs least in r²SCAN, to within 0.05 eV, at a charge of 0.", "The levels on the other site are only for information, and are from r²SCAN's energies in the first supercell, counted from HSE06's valence-band top. On Sc2 it costs as much in mid-gap, and has (+2/+1) at 0.58 eV; (+1/0) at 1.13 eV; (0/−1) at 2.11 eV; (−1/−2) at 3.00 eV.", "Only the nearest neighbours are listed, so longer bonds may be left out.", "An element's sites are numbered in the order in which the structure lists them.", "Every value leaves out spin–orbit coupling, which in r²SCAN hardly changes the host's gap.", "The host was relaxed with its symmetry kept. On a coarser k-mesh that both codes took, VASP's gap with the supercell's PAW files differs from our DFT code's in HSE06 by −0.010 eV (−0.2%), and in DD-RSH-CAM by +0.015 eV (+0.2%).", "DD-RSH-CAM's share of exact exchange comes from the electronic permittivity in r²SCAN, and wasn't made self-consistent. Fitted to the screening in the random-phase approximation on r²SCAN's bands, its inverse range is 1.45 Å⁻¹.", "The search can still miss a lower structure. In 91 settled defects of a random sample, twelve further random starting structures at each charge that they held lowered the least energy at some Fermi level by over 0.1 eV in 11, in r²SCAN's first supercell. The median of those falls was 0.4 eV (17% of the gap), and the largest 1.9 eV. Counting unstable charges too, 27 of 424 states fell by over 0.1 eV. This record's values include no such further random structures.", "To scale any error here, 0.1 eV is 1.8% of this crystal's gap in HSE06. The tests and other runs of ours that the methods' notes cite mostly used earlier builds of the programs."], "on r²SCAN": ["Aligned by the mean electrostatic potential, HSE06's valence-band top lies 0.68 eV below r²SCAN's, and its conduction-band bottom 0.57 eV above r²SCAN's, whose gap is 4.45 eV with the supercell's settings. Unless it is said below, a deep level stays put while those edges move, so its depth changes by that edge's shift.", "With r²SCAN, VASP also relaxed the states that are stable or nearly so in a larger supercell, of 160 atoms whose images lie 13.9 Å apart, and corrected them likewise. That changed their energies by +0.02 eV at +2, +0.01 eV at +1, 0.00 eV at 0, −0.01 eV at −1 and 0.00 eV at −2. The results include those changes, while the structures and the relaxation that follows a capture are the first cell's. Any other charge takes the change of the nearest one that was repeated. Counting from the valence-band top, the first cell alone gave (+2/+1) at 0.92 eV; (+1/0) at 1.32 eV; (0/−1) at 2.13 eV; (−1/−2) at 2.78 eV.", "At a charge of −2, it has 6 O at 2.27 to 2.58 Å, where Sc had 6 O at 2.12 Å, and lies 0.4 Å off the site. At a charge of −1, with one unpaired electron and 47% of the atoms' spin on one Ag, it has 6 O at 2.20 to 2.44 Å, where Sc had 6 O at 2.12 Å. At a charge of 0, with two unpaired electrons and 38% of the atoms' spin on one Ag, it has 6 O at 2.19 Å, where Sc had 6 O at 2.12 Å. At a charge of +1, with one unpaired electron and 77% of the atoms' spin on one Ag and two O, it has 6 O at 2.05 to 2.23 Å, where Sc had 6 O at 2.12 Å. At a charge of +2, it has 6 O at 2.03 Å, where Sc had 6 O at 2.12 Å.", "At a charge of −1 the defect can capture an electron from the conduction-band bottom, which frees 2.90 eV. The atoms then move, by 4.9 amu^½ Å in mass-weighted distance, and give 1.05 eV to phonons, so the emission peaks at 1.84 eV. Of that relaxation, 0.30 eV is the correction for the cell's size, mostly for the ions' polarisation beyond it. The motion and its forces are only those within the cell. By the forces that set off that motion, the phonons' mean energy is 60 meV. That makes the band 0.59 eV wide at half its height in the cold, and 0.65 eV at 300 K. The two states' parabolas cross 0.81 eV up, which is the classical barrier to capture without light. Any error in HSE06's gap passes into these energies. Stiff modes rule the phonons' mean energy, and far softer ones the atoms' motion, so that Huang–Rhys factor can't be trusted. This isn't the light of a transition within Ag's own d or f shells, which wasn't calculated. In our tests of an earlier version of this method in GaN, emission peaks were 0.15 to 0.9 eV too low, or 4 to 26% of its gap.", "Where Ag has a partly filled d or f shell, its levels are less sure, since r²SCAN misplaces such a shell. The spin isn't settled, since in the first supercell, with no unpaired electrons the charge of 0 lies only about 0.15 eV higher than with two.", "O₂ is taken as no richer than at 1000 K and 1 bar, and all else is at 0 K. With the Fermi level less than 2.11 eV below the conduction-band bottom its energy is below zero, so it would form until it had pushed the Fermi level back.", "HSE06 often makes so wide a gap too narrow, by a few tenths of an eV or, in the widest, by over 2 eV, so levels may lie further from one edge or both than is given, and one just inside the true gap may be missed. The edges' error also passes into the formation energies of charged states, and of those with a shallow or localised carrier.", "The chemical potentials rest on energies at 0 K in r²SCAN, by our DFT code, of the elements, the host and any competing phases, each relaxed within its symmetry and searched for lower magnetic states in small cells. Those phases were picked from lists of known and predicted crystals by earlier calculations and learned potentials' estimates, so one may have been missed. Unmeasured cells that seem to be only the host with a little of the guest weren't counted."], "on HSE06": ["Our DFT code then relaxed the perfect cell and seven of the defect's structures in HSE06, on the same lattice. The perfect cell's atoms moved by up to 0.01 Å, which gained 0.01 eV, and the defect's structures were given the same moves beforehand. The valence-band top and the gap of 5.71 eV are HSE06's by our DFT code for the crystal's own cell, whose atoms were relaxed likewise, but on a k-mesh and with its symmetry kept. That widened the gap by 0.02 eV.", "At each structure's end our DFT code searched for a lower electronic state, with the net spin free. The atoms were held in that search, so it can miss a state that is lower only once they have moved. For the states that count it found none more than 0.03 eV lower.", "At a charge of +2 the defect was also relaxed from the structure and spin that it has in DD-RSH-CAM, which gave no clearly lower state that it holds tightly.", "With r²SCAN, VASP also relaxed the states that are stable or nearly so in a larger supercell, of 160 atoms whose images lie 13.9 Å apart, and corrected them likewise. That changed their energies by +0.02 eV at +2, +0.01 eV at +1, 0.00 eV at 0, −0.01 eV at −1 and 0.00 eV at −2. HSE06 wasn't run in that cell, and its energies at those charges are given the same changes. Any other charge takes the change of the nearest one that was repeated.", "As the Fermi level rises through the gap, the defect's charge goes from +2 to +1, then 0, then −1, then −2. (+2/+1) lies 0.73 eV above the valence-band top and 4.98 eV below the conduction-band bottom. (+1/0) lies 1.13 eV above the valence-band top and 4.59 eV below the conduction-band bottom. (0/−1) lies 1.88 eV above the valence-band top and 3.83 eV below the conduction-band bottom. (−1/−2) lies 2.62 eV above the valence-band top and 3.09 eV below the conduction-band bottom.", "Counting from the valence-band top, the study from r²SCAN's energies, in HSE06's gap of 5.69 eV on r²SCAN's structure, has (+2/+1) at 0.91 eV; (+1/0) at 1.31 eV; (0/−1) at 2.11 eV; (−1/−2) at 2.80 eV.", "At a charge of −2, it has 6 O at 2.30 to 2.58 Å, where Sc had 6 O at 2.12 Å, and lies 0.4 Å off the site. At a charge of −1, with one unpaired electron and 48% of the atoms' spin on one Ag, it has 6 O at 2.20 to 2.44 Å, where Sc had 6 O at 2.12 Å. At a charge of 0, with two unpaired electrons and 39% of the atoms' spin on one Ag, it has 6 O at 2.18 Å, where Sc had 6 O at 2.12 Å. At a charge of +1, with one unpaired electron and 79% of the atoms' spin on one Ag and two O, it has 6 O at 2.03 to 2.22 Å, where Sc had 6 O at 2.12 Å. At a charge of +2, it has 6 O at 2.00 Å, where Sc had 6 O at 2.12 Å.", "The defect's own relaxation in HSE06 gained 0.05 eV at +2, 0.02 eV at +1, 0.01 eV at 0, 0.00 eV at −1 and 0.01 eV at −2.", "At a charge of −1 the defect can capture an electron from the conduction-band bottom, which frees 3.09 eV. The atoms then move, by 4.6 amu^½ Å in mass-weighted distance, and give 1.26 eV to phonons, so the emission peaks at 1.83 eV. Of that relaxation, 0.35 eV is the correction for the cell's size, mostly for the ions' polarisation beyond it. The motion and its forces are only those within the cell. By the forces that set off that motion, the phonons' mean energy is 63 meV, and so the Huang–Rhys factor is 20. That makes the band 0.66 eV wide at half its height in the cold, and 0.72 eV at 300 K. The two states' parabolas cross 0.66 eV up, which is the classical barrier to capture without light. Any error in HSE06's gap passes into these energies. Stiff modes rule the phonons' mean energy, so the Huang–Rhys factor is a lower bound. This isn't the light of a transition within Ag's own d or f shells, which wasn't calculated. This hybrid's light, as it's calculated here, wasn't checked against measurement.", "Where Ag has a partly filled d or f shell, its levels are less sure, since its starting structures and spins come from semilocal functionals, and a hybrid too can misplace such a shell.", "HSE06 often makes so wide a gap too narrow, by a few tenths of an eV or, in the widest, by over 2 eV, so levels may lie further from one edge or both than is given, and one just inside the true gap may be missed."], "on DD-RSH-CAM": ["Our DFT code then relaxed the perfect cell and seven of the defect's structures in DD-RSH-CAM, on the same lattice. The perfect cell's atoms moved by up to 0.01 Å, which gained 0.05 eV, and the defect's structures were given the same moves beforehand. The valence-band top and the gap of 7.28 eV are DD-RSH-CAM's by our DFT code for the crystal's own cell, whose atoms were relaxed likewise, but on a k-mesh and with its symmetry kept. That widened the gap by 0.05 eV. DD-RSH-CAM's share of exact exchange falls from 100% at short range to 24% at long range, which is the inverse of the crystal's electronic permittivity, and is half way between at 0.3 Å.", "At each structure's end our DFT code searched for a lower electronic state, with the net spin free. The atoms were held in that search, so it can miss a state that is lower only once they have moved. At a charge of +2 the state that counts is that search's, with opposed moments and no net spin, and lies 0.29 eV below the state with no net spin from which the search began, which is part of its gain on relaxing.", "At a charge of +2 the defect was also relaxed from the structure and spin that it has in HSE06, which gave no clearly lower state that it holds tightly.", "With r²SCAN, VASP also relaxed the states that are stable or nearly so in a larger supercell, of 160 atoms whose images lie 13.9 Å apart, and corrected them likewise. That changed their energies by +0.02 eV at +2, +0.01 eV at +1, 0.00 eV at 0, −0.01 eV at −1 and 0.00 eV at −2. DD-RSH-CAM wasn't run in that cell, and its energies at those charges are given the same changes. Any other charge takes the change of the nearest one that was repeated.", "As the Fermi level rises through the gap, the defect's charge goes from +2 to +1, then 0, then −1, then −2. (+2/+1) lies 1.52 eV above the valence-band top and 5.76 eV below the conduction-band bottom. (+1/0) lies 1.53 eV above the valence-band top and 5.75 eV below the conduction-band bottom. (0/−1) lies 2.54 eV above the valence-band top and 4.74 eV below the conduction-band bottom. (−1/−2) lies 3.38 eV above the valence-band top and 3.89 eV below the conduction-band bottom.", "Counting from the valence-band top, the study from r²SCAN's energies, in HSE06's gap of 5.7 eV, has (+2/+1) at 0.91 eV; (+1/0) at 1.31 eV; (0/−1) at 2.11 eV; (−1/−2) at 2.80 eV. That puts (+2/+1) 4.78 eV, (+1/0) 4.38 eV, (0/−1) 3.58 eV and (−1/−2) 2.90 eV below HSE06's conduction-band bottom.", "At a charge of −2, it has 6 O at 2.33 to 2.52 Å, where Sc had 6 O at 2.12 Å, and lies 0.3 Å off the site. At a charge of −1, with one unpaired electron and 52% of the atoms' spin on one Ag, it has 6 O at 2.19 to 2.44 Å, where Sc had 6 O at 2.12 Å. At a charge of 0, with two unpaired electrons and 39% of the atoms' spin on one Ag, it has 6 O at 2.17 Å, where Sc had 6 O at 2.12 Å. At a charge of +1, with one unpaired electron and 81% of the atoms' spin on two O and one Ag, it has 6 O at 2.01 to 2.23 Å, where Sc had 6 O at 2.12 Å. At a charge of +2, it has 6 O at 2.00 to 2.41 Å, where Sc had 6 O at 2.12 Å.", "The defect's own relaxation in DD-RSH-CAM gained 0.38 eV at +2, 0.04 eV at +1, 0.01 eV at 0, 0.01 eV at −1 and 0.06 eV at −2.", "At a charge of −1 the defect can capture an electron from the conduction-band bottom, which frees 3.89 eV. The atoms then move, by 3.5 amu^½ Å in mass-weighted distance, and give 1.36 eV to phonons, so the emission peaks at 2.53 eV. Of that relaxation, 0.31 eV is the correction for the cell's size, mostly for the ions' polarisation beyond it. The motion and its forces are only those within the cell. By the forces that set off that motion, the phonons' mean energy is 64 meV, and so the Huang–Rhys factor is 21. That makes the band 0.70 eV wide at half its height in the cold, and 0.76 eV at 300 K. The two states' parabolas cross 1.2 eV up, which is the classical barrier to capture without light. Any error in DD-RSH-CAM's gap passes into these energies. Stiff modes rule the phonons' mean energy, so the Huang–Rhys factor is a lower bound. This isn't the light of a transition within Ag's own d or f shells, which wasn't calculated. This hybrid's light, as it's calculated here, wasn't checked against measurement.", "Where Ag has a partly filled d or f shell, its levels are less sure, since its starting structures and spins come from semilocal functionals, and a hybrid too can misplace such a shell.", "The charge +1 is stable by only 0.01 eV, which is within this method's error, so it may not be stable at all. In our tests on oxides of Zn, Cd or main-group metals, DD-RSH-CAM's gap was usually wider than the measured one, in nine of them by 0.7 eV on average. So this gap may be too wide, and levels may lie nearer one edge or both than is given.", "The search can miss holes that are trapped on separate anions, and the hybrid was given a further start for them only where its notes say so, on one choice of atoms. So a state with several holes may lie lower than any here, by some tenths of an eV or more, which would move or add levels on the valence band's side."]}, "run_times": ["HSE06 single point, with a search for lower states, in our DFT code (80 atoms): 18 s on one H200.", "HSE06 relaxation, with a search for lower states, in our DFT code (80 atoms): 15 s on one H200.", "HSE06 band edges of the host in our DFT code (40 atoms): 44 s on 16 vCPUs (AMD EPYC).", "HSE06 relaxation of the host's own cell in our DFT code (40 atoms): 368 s on 8 vCPUs (Intel Xeon).", "HSE06 band edges of the host in our DFT code (40 atoms): 79 s on 8 vCPUs (AMD EPYC).", "HSE06 relaxation, with a search for lower states, in our DFT code, 8 runs (80 atoms): 697 to 2,919 s each on 8 vCPUs (AMD EPYC, Intel Xeon).", "DD-RSH-CAM single point, with a search for lower states, in our DFT code, 2 runs (80 atoms): 334 to 509 s each on 8 vCPUs (AMD EPYC).", "DD-RSH-CAM relaxation, with a search for lower states, in our DFT code, 9 runs (80 atoms): 453 to 16,940 s each on 8 vCPUs (AMD EPYC, Intel Xeon).", "DD-RSH-CAM band edges of the host in our DFT code, 2 runs (40 atoms): 67 to 193 s each on 16 vCPUs (AMD EPYC, Intel Xeon).", "DD-RSH-CAM relaxation of the host's own cell in our DFT code (40 atoms): 847 s on 8 vCPUs (Intel Xeon).", "HSE06 single point, with a search for lower states, in our DFT code (80 atoms): 272 s on 8 vCPUs (Intel Xeon).", "HSE06 single point of a reference in our DFT code, 2 runs (1 to 2 atoms): 16 to 34 s each on 8 vCPUs (AMD EPYC).", "r²SCAN single point, with a search for lower states, in our DFT code, 6 runs (80 atoms): 40 to 393 s each on 8 vCPUs (AMD EPYC, Intel Xeon).", "r²SCAN single point of a reference in our DFT code, 2 runs (1 to 2 atoms): 4 to 11 s each on 8 vCPUs (AMD EPYC).", "G₀W₀ of the host in our DFT code (40 atoms): 17 s on 16 vCPUs (AMD EPYC).", "G₀W₀ of a doped supercell in our DFT code, 2 runs (80 atoms): 64 to 67 s each on 16 vCPUs (AMD EPYC)."]}